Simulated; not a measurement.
{"formula": "FeSn2F6", "space_group": "P2_1/c", "property": "effective masses", "method": {"name": "r²SCAN+U without spin–orbit coupling or phonons, as the bare bands' conductivity masses, averaged over each edge's carriers at 300 K", "program": "The DFT code and BoltzTraP2 26.3.1"}, "notes": ["A carrier's mass is the harmonic mean over directions.", "The distance to the next band is the least at one k-point, among the states within 0.1 eV of the edge.", "Spin–orbit coupling on its heavy atoms can change the masses markedly.", "The moments are held in their order, which a real crystal may have lost at 300 K. Another order, even of nearly the same energy, can halve or double a heavy mass.", "Values are capped at 50 mₑ. A heavier mass is only rough, and the interpolation's noise can make it far too light.", "These masses can depend strongly on the U, and with the same U two codes differed by a quarter in one of our tests. Real carriers in such a crystal may hop as small polarons, which are left out.", "Coordinates of k are in the reciprocal axes of the conventional cell.", "The remaining notes are on the crystal's structure and ground state.", "In our tests on five chlorides and bromides, the gap in r²SCAN with a U was up to 1.5 eV too narrow. We have tested no fluoride, whose gap may be several eV too narrow.", "r²SCAN+U can choose the wrong magnetic order, or give one to a crystal that really has none."], "caution": "Some of these results are doubtful; see the notes after them.", "values": {"electron_mass_mₑ": 1.3, "electron_masses_by_direction_mₑ": {"along b": 1.0, "at 4° from a": 1.1, "at 4° from the normal to the ab plane": 2.4}, "electron_density_of_states_mass_mₑ": 1.5, "effective_density_of_conduction_states_at_300_K_per_cm3": 4.6e+19, "conduction_bottom_at": "zone-boundary point k = (0.5, 0.5, −0.5)", "distance_to_the_next_conduction_band_of_its_spin_eV": 0.02, "hole_mass_mₑ": "over 50", "hole_masses_by_direction_mₑ": {"at 4° from c": "over 50", "along b": "over 50", "at 4° from the normal to the bc plane": "over 50"}, "hole_density_of_states_mass_mₑ": 34, "effective_density_of_valence_states_at_300_K_per_cm3": 5e+21, "valence_top_at": "zone-boundary point k = (0, 0.5, 0)", "distance_to_the_next_valence_band_of_its_spin_eV": 1.38}, "structure": {"cell": {"a": 5.681, "b": 7.843, "c": 9.237, "beta": 123.97}, "sites": [["Fe", "2a", 0, 0, 0], ["Sn", "4e", 0.2807, 0.1265, 0.7489], ["F", "4e", 0.1945, 0.1158, 0.2443], ["F", "4e", 0.2891, 0.6914, 0.605], ["F", "4e", 0.308, 0.131, 0.9849]], "relaxed_in": "r²SCAN+U (U = 2.5 eV on Fe)", "starting_structure": "a calculated one from the Alexandria database"}, "ground_state": {"method": "r²SCAN+U", "program": "dft", "energy_above_hull_meV_per_atom": 35, "magnetic_order": "antiferromagnetic", "kind_of_order_is_decided_in_this_method": false}, "notes_on_the_results": {"notes": ["The valence band comes within 0.02 eV of its top at the zone-boundary point k = (0.5, 0.5, −0.5) too.", "Holes, whose edge lies at the zone-boundary point k = (0, 0.5, 0): 1700 mₑ at 4° from c, 2400 along b and 4400 at 4° from the normal to the bc plane, with a harmonic mean of 2400. Their band comes within 0.02 eV of that edge at the zone-boundary point k = (0.5, 0.5, −0.5), where the gap counts as direct. Their density-of-states mass, with all bands and valleys, is 34.1 mₑ. At the edge's own wavevector, the next band of its spin lies 1.38 eV lower. Among the states within 0.1 eV of the edge, that vertical distance is no smaller.", "The remaining notes are on the crystal's structure and ground state.", "The magnetic order is undecided, since the lowest states are too close to rank with confidence."], "on_the_method": {"known_error": "We have no test on magnets or on bands as narrow as its holes', whose masses depend strongly on the functional and the U, and whose real carriers often hop as small polarons."}}, "run_times": {"this_property": ["r²SCAN+U single point with band energies, 6 runs (18 atoms, 112 k-points, spin-polarised): from 19 s (bands at 1 k-point) to 91 s (bands at 269 k-points) on 16 vCPUs, summing to 5.3 min.", "BoltzTraP2, band interpolation and Boltzmann transport (18 atoms, 8 bands, 606 irreducible k-points): 6 s on 4 vCPUs (Intel Xeon).", "Together these used 86 vCPU-minutes."]}}